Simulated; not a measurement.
{"formula": "Ca2GeO4", "space_group": "Pnma", "property": "surface energy and band edges", "of": {"face": "(1 1 0)", "termination": "GeO, with 2 O at 0.81 Å and O at 1.31 Å beneath it as cut"}, "method": {"name": "r²SCAN on a slab, with HSE06 for the band edges that are marked so", "program": "dft", "known_error": "In our tests on ten faces, ionisation energies were on average 0.4 eV off in HSE06 and 0.8 in r²SCAN, and up to 1.1 and 1.7 too low (MgO), and seven faces' affinities 0.3 and 0.4 eV off on average, and up to 0.9 and 1.2; the surface energy is untested."}, "notes": ["The band edges are the crystal's own, and leave out the face's states in the gap.", "The cut isn't flat, but goes round some atoms.", "The cut breaks 14.4 Ca–O (2.33 to 2.45 Å) and 2.9 Ge–O (1.77 Å) bonds per nm², for the two new faces together.", "The slab is bare and stoichiometric. A learned potential (PET-OMat) chose its cut and starting positions, from which r²SCAN relaxed it, with its middle held. A reconstruction may have been missed.", "The remaining notes are on the crystal's structure and ground state.", "The gap in r²SCAN is typically 20 to 30% too narrow, by our tests."], "caution": "The crystal's structure or ground state is in some doubt; see the notes after the results.", "values": {"surface_energy_J_per_m2": 1.38, "ionisation_energy_eV": 6.67, "electron_affinity_eV": 2.34, "ionisation_energy_hse06_eV": 7.44, "electron_affinity_hse06_eV": 1.97, "gap_at_face_eV": 3.17, "filled_surface_states_above_valence_top_eV": 0.93, "empty_surface_states_below_conduction_bottom_eV": 0.22, "tensile_surface_stress_averaged_over_directions_N_per_m": -0.1, "outer_atoms_move_out_from_slab_middle_A": {"O": 0.01, "Ge": -0.47}}, "structure": {"cell": {"a": 11.388, "b": 6.777, "c": 5.238}, "sites": [["Ca", "4a", 0, 0, 0], ["Ca", "4c", 0.2204, 0.25, 0.4923], ["Ge", "4c", 0.4039, 0.25, 0.9303], ["O", "4c", 0.0462, 0.25, 0.7125], ["O", "4c", 0.4072, 0.25, 0.2633], ["O", "8d", 0.1637, 0.5438, 0.2837]], "relaxed_in": "r²SCAN", "starting_structure": "a measured one from the Crystallography Open Database", "slab": {"atoms": 84, "thickness_A": 17.5, "surface_cell": {"a": 5.24, "b": 13.25, "gamma": 90.0}}}, "ground_state": {"method": "r²SCAN", "program": "dft", "energy_above_hull_meV_per_atom": 0, "magnetic_order": "none"}, "notes_on_the_results": {"notes": ["The remaining notes are on the crystal's structure and ground state.", "Learned potentials relaxed some other structures of this formula and put them higher, and DFT didn't calculate them, so one may still be lower."]}, "run_times": {"this_property": ["The learned potential PET-OMat, first guess at the structure, which DFT may not use (28 atoms): 11 s on 4 vCPUs (AMD EPYC).", "The learned potential PET-OMat, screening and relaxations of candidate slabs, 3 runs (at most 128 atoms): from 2.1 min (1 face) to 9.9 min (13 faces) on 16 vCPUs, summing to 15 min.", "r²SCAN relaxation in a fixed cell, 6 runs (cell with vacuum): from 28 s (28 atoms, 12 k-points, 5 steps) to 6.8 min (84 atoms, 8 k-points, 6 steps) on 16 vCPUs (AMD EPYC), summing to 20 min.", "r²SCAN single point, 6 runs: from 9 s (28 atoms, 36 k-points) to 46 s (56 atoms, 3 k-points, cell with vacuum) on 4 vCPUs (AMD EPYC), summing to 2.3 min.", "r²SCAN single point, 6 runs (cell with vacuum): from 23 s (56 atoms, 12 k-points) to 1.7 min (84 atoms, 8 k-points) on 16 vCPUs (AMD EPYC), summing to 5.1 min.", "r²SCAN single point with band energies, 3 runs (cell with vacuum): from 3.1 min (56 atoms, 12 k-points, bands at 22 k-points) to 11 min (84 atoms, 8 k-points, bands at 18 k-points) on 16 vCPUs, summing to 21 min.", "r²SCAN single point with band energies, 2 runs (28 atoms, bands at 1 k-point): 9 s (16 k-points) and 26 s (18 k-points) on 4 vCPUs (AMD EPYC).", "HSE06 single point with band energies (28 atoms, 18 k-points, bands at 1 k-point): 77 s on 16 vCPUs (AMD EPYC).", "HSE06 single point, 3 runs (cell with vacuum): from 2.1 min (28 atoms, 6 k-points) to 19 min (56 atoms, 3 k-points) on 16 vCPUs (AMD EPYC), summing to 32 min.", "Together these used 25 vCPU-hours.", "These runs were for 3 cuts of its faces together."]}}